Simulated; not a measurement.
{"material": "amorphous As₄₁Ge₂₂S₃₇", "nominal_atomic_percent": {"As": 41.0, "Ge": 22.0, "S": 37.0}, "how_its_cells_were_made": "A learned potential (a NEP) cooled 6 melts of about 100 atoms (starting temperature 1200 K) at 0.7 K/ps, under 0.3 GPa, and another, PET-MAD, annealed them. VASP, in r²SCAN+rVV10 without spin, then relaxed each glass's atoms and volume at 0 K. The melts were cooled under a load, which was chosen to bring six trial glasses near their measured densities. So fast a quench leaves more disorder than a real glass has, and the composition may really crystallise or unmix.", "cell": "Number 5 of 6. One cell's values scatter about the glass's.", "atoms_in_the_cell": {"As": 40, "Ge": 22, "S": 36}, "structure": {"method": "A learned potential's quench, last relaxed in r²SCAN+rVV10 by our DFT code.", "cubic_cell_side_angstrom": 13.554, "positions_angstrom": {"As": [[3.68, 11.25, 12.65], [0.04, 4.06, 9.56], [12.28, 2.48, 10.96], [11.29, 1.74, 7.41], [12.03, 0.55, 9.48], [8.2, 9.1, 6.32], [1.61, 1.59, 3.47], [13.45, 11.51, 11.32], [12.19, 8.59, 5.58], [12.48, 9.5, 12.35], [4.35, 11.61, 7.14], [9.2, 1.81, 4.79], [9.03, 7.81, 11.96], [1.24, 2.49, 7.97], [10.94, 10.71, 0.39], [11.79, 13.06, 4.27], [10.33, 10.27, 5.9], [0.9, 1.96, 12.05], [1.69, 10.64, 9.88], [10.6, 4.03, 8.11], [11.04, 1.55, 3.16], [0.74, 9.56, 0.5], [9.75, 0.43, 1.34], [1.96, 3.52, 5.02], [1.33, 11.85, 13.28], [0.11, 10.27, 6.95], [12.6, 10.25, 2.22], [9.84, 11.58, 3.92], [6.75, 8.63, 12.6], [4.45, 8.98, 9.38], [2.98, 9.18, 11.38], [9.27, 5.43, 12.76], [2.86, 2.46, 1.55], [0.82, 0.24, 8.73], [4.15, 4.47, 4.42], [11.77, 13.07, 0.26], [13.18, 12.63, 2.27], [7.13, 4.78, 0.32], [8.32, 7.03, 9.71], [0.48, 8.75, 8.82]], "Ge": [[6.45, 2.22, 8.97], [12.27, 5.2, 6.54], [3.18, 13.31, 4.14], [7.82, 12.59, 9.41], [4.47, 5.01, 8.88], [1.29, 4.37, 1.57], [8.22, 12.95, 5.28], [6.15, 4.13, 5.9], [6.7, 7.09, 0.94], [2.68, 7.84, 8.09], [6.02, 7.47, 10.57], [11.2, 11.79, 7.84], [6.45, 12.27, 12.47], [10.03, 6.36, 1.32], [5.35, 7.04, 4.31], [8.64, 9.25, 8.73], [8.01, 4.23, 2.59], [7.99, 1.5, 12.1], [2.43, 10.41, 5.99], [13.03, 5.86, 13.34], [5.5, 11.32, 2.14], [6.55, 11.03, 5.77]], "S": [[8.53, 7.87, 2.09], [10.18, 4.65, 2.76], [7.35, 5.51, 4.44], [9.56, 2.26, 13.5], [9.05, 13.13, 7.61], [3.95, 10.13, 1.04], [8.9, 13.07, 11.36], [4.65, 3.5, 2.46], [10.53, 10.24, 9.42], [2.48, 5.61, 8.11], [6.06, 9.96, 3.84], [7.33, 2.49, 6.91], [3.9, 0.07, 6.24], [13.27, 2.09, 6.36], [1.66, 6.18, 0.33], [2.14, 11.32, 3.95], [4.91, 13.38, 2.72], [12.25, 6.17, 11.41], [10.11, 4.5, 5.97], [6.06, 1.02, 12.99], [8.0, 2.98, 10.4], [1.7, 3.87, 11.13], [12.06, 7.21, 1.4], [7.03, 10.56, 9.63], [1.88, 0.38, 10.7], [4.32, 2.81, 8.88], [4.95, 5.54, 10.97], [7.49, 2.18, 3.3], [7.34, 11.6, 1.0], [6.01, 5.8, 7.45], [3.01, 8.24, 5.88], [5.89, 0.1, 9.33], [0.98, 5.06, 3.71], [11.44, 7.38, 7.26], [4.81, 7.14, 2.09], [12.88, 3.77, 0.69]]}}, "density": {"method": "The volume that VASP's r²SCAN+rVV10 gave after the learned potential's quench.", "known_error": "It was about 4% under the measured density in 32 chalcogenide glasses and films.", "g_per_cm3": 3.83}, "thermal_conductivity": {"method": "Calculated by the harmonic theory of Allen and Feldman, in r²SCAN+rVV10 without spin, by our plane-wave PAW DFT code. That relaxed the cell's atoms again at its volume, to 0.003 eV/Å, and found its force constants by perturbation theory, at 300 eV and Γ. They were interpolated to 4×4×4 wavevectors, with the long-ranged forces of the Born charges. A mode's diffusivity sums its couplings to the others by the heat flux, and we gave that sum's delta function a Gaussian's standard deviation of 0.56 meV, which is four spacings of the lower half of the modes. The modes have Bose–Einstein statistics, and the structure is frozen at every temperature. Anharmonicity, the long free paths of sound waves, any electrons' heat and a film's interfaces are left out.", "known_error": "It usually reads low, and it failed its check on changes. For about 35 chalcogenide glasses and films at room temperature, it gave a median of about 0.75 of the measured value, and 0.6 to 1.15 for eight in ten. Most bulk selenides read about 0.7, as did Ge₂Sb₂Te₅, the best-measured film, while one laboratory's films and two Te-rich glasses mostly read high. It followed the changes among bulk Ge–Ga–Se glasses, but among like tellurides it did worse than assuming none. Other temperatures are unchecked, and many such glasses soften or crystallise below 600 K.", "at_300_k_w_per_m_k": 0.195, "along_x_y_and_z_at_300_k_w_per_m_k": [0.17, 0.205, 0.21], "by_temperature_w_per_m_k": {"100 K": 0.168, "150 K": 0.183, "200 K": 0.19, "250 K": 0.193, "300 K": 0.195, "400 K": 0.197, "500 K": 0.199, "600 K": 0.199}}, "dielectric_response": {"method": "Perturbation theory in r²SCAN+rVV10 by our DFT code, on one shifted k-point, with the ions' part from the harmonic modes at Γ. One soft mode can dominate that part in a cell.", "known_error": "These weren't checked against measurements, and defect levels in a quenched cell's gap can inflate them. In 99 chalcogenide cells the electronic constant was a median 6% above that of a method in VASP, and the static one 9%. In this cell, the program warned that the k-points may be too few for this response.", "electronic_dielectric_constant": 9.2, "static_dielectric_constant": 18.6, "mean_born_charges_e": {"As": 0.22, "Ge": 2.42, "S": -1.72}}, "run_times": ["r²SCAN+rVV10 relaxation, perturbation theory with a field and Allen–Feldman sums in our DFT code (98 atoms): 678 s on 16 vCPUs (AMD EPYC)."]}